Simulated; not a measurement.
{"formula": "Cs3RuCl6", "space_group": "C2/m", "property": "a calculation that gave no result", "of": {"calculation": "magnetocrystalline anisotropy", "settings": {"functional": "r2SCAN", "self-consistent": false}}, "method": {"name": "magnetocrystalline anisotropy, for the crystal as relaxed in r²SCAN+rVV10", "program": "dft"}, "notes": ["The remaining notes are on the crystal's structure and ground state.", "Without a U, the gap in r²SCAN+rVV10 of a compound with moments on an open d shell can be several times too narrow.", "r²SCAN+rVV10 can choose the wrong magnetic order, or give one to a crystal that really has none."], "caution": "The crystal's structure or ground state is in some doubt; see the notes after the results.", "structure": {"cell": {"a": 12.928, "b": 7.441, "c": 8.098, "beta": 121.69}, "sites": [["Cs", "2a", 0, 0, 0], ["Cs", "4i", 0.2332, 0, 0.7361], ["Ru", "2d", 0, 0.5, 0.5], ["Cl", "4i", 0.2964, 0, 0.2308], ["Cl", "8j", 0.0496, 0.2746, 0.346]], "relaxed_in": "r²SCAN+rVV10", "starting_structure": "a calculated one from the Alexandria database"}, "ground_state": {"method": "r²SCAN+rVV10", "program": "dft", "energy_above_hull_meV_per_atom": 52, "magnetic_order": "ferromagnetic", "kind_of_order_is_decided_in_this_method": false}, "notes_on_the_results": {"notes": ["The anisotropy is not settled, since second variation couldn't be solved, and self-consistent runs alone aren't made for an order of so low a symmetry. The finest k-mesh has 48 points, with a smearing of 0.05 eV.", "The remaining notes are on the crystal's structure and ground state.", "The magnetic order is undecided, since the lowest states are too close to rank with confidence. The spins lie 7.4 Å or more apart and hardly couple, so they would be paramagnetic at all but the lowest temperatures.", "The ground state leaves out spin–orbit coupling, which is strong on Ru, and can change or remove the moments, and with them the order and any gap."]}, "run_times": {"this_calculation": ["r²SCAN single point with force-theorem magnetic anisotropy, stopped by an error (10 atoms, 48 k-points, spin-polarised): 41 s on 16 vCPUs (Intel Xeon).", "r²SCAN single point (10 atoms, 48 k-points, spin-polarised): 47 s on 4 vCPUs (Intel Xeon).", "pymatgen, Ewald sums of magnetic dipoles: 1 s on 4 vCPUs (AMD EPYC).", "Together these used 14 vCPU-minutes."]}}